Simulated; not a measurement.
{"formula": "Na2CdGe2Se6", "space_group": "Cc", "property": "spin–orbit splittings at the band edges", "method": {"name": "r²SCAN with spin–orbit coupling", "program": "dft", "known_error": "In our tests on 11 semiconductors with no atom heavier than tellurium, r²SCAN's split-off energies were typically 5% under the measured ones (in Carrier and Wei, arXiv:cond-mat/0403409), while its gaps are usually too narrow, and its spin splittings have had only one test against measurement (Sakano et al., arXiv:1205.3005)."}, "notes": ["The bands, and so the gap, were made self-consistent with spin–orbit coupling, with no atom moved.", "Coordinates of k are in the reciprocal axes of the conventional cell.", "The remaining notes are on the crystal's structure and ground state.", "The gap in r²SCAN+rVV10 is typically 20 to 30% too narrow, by our tests."], "values": {"r²SCAN_gap_without_the_coupling_eV": 1.94, "r²SCAN_gap_with_the_coupling_eV": 1.88, "valence_top_at": "near k = (0.02, 0.02, 0)", "conduction_bottom_at": "near k = (0.08, 0, −0.29)", "valence_spin_splitting_meV": 4, "valence_spin_splitting_coefficient_α_eV_Å": 0.11, "conduction_spin_splitting_meV": 10}, "structure": {"cell": {"a": 7.542, "b": 13.22, "c": 12.11, "beta": 98.49}, "sites": [["Na", "4a", 0, 0.0042, 0], ["Na", "4a", 0.1095, 0.3009, 0.633], ["Cd", "4a", 0.1692, 0.2515, 0.2906], ["Ge", "4a", 0.0483, 0.3599, 0.0106], ["Ge", "4a", 0.3589, 0.0228, 0.7623], ["Se", "4a", 0.0892, 0.0581, 0.2732], ["Se", "4a", 0.1279, 0.4333, 0.8438], ["Se", "4a", 0.3158, 0.3449, 0.1322], ["Se", "4a", 0.3433, 0.1884, 0.8182], ["Se", "4a", 0.3755, 0.2865, 0.4835], ["Se", "4a", 0.3898, 0.0034, 0.0697]], "relaxed_in": "r²SCAN+rVV10", "starting_structure": "a measured one from the Crystallography Open Database"}, "ground_state": {"method": "r²SCAN+rVV10", "program": "dft", "energy_above_hull_meV_per_atom": 5, "magnetic_order": "none"}, "notes_on_the_results": {"notes": ["Without the coupling, neither edge is a threefold level that lies clear of the other bands, so no split-off energy is given.", "Spins at the valence edge: the band's two branches lie 3.9 meV apart. The edge lies 0.020 Å⁻¹ from Γ, where time reversal makes them meet, and under 1 meV higher than the band there. Near Γ they part by 2αk, with a linear coefficient α of 0.11 eV Å roughly across [2 0 −3] and next to nothing along it. The spins circle round the point at right angles to k, in Rashba's pattern. Their component along any one axis makes up at most 52% of their squared length, with each direction of k weighted by its splitting squared. Rashba's pattern makes up 100% of the spins' squared length, with the same weights.", "Spins at the conduction edge: the band's two branches lie 10 meV apart. The edge lies 0.138 Å⁻¹ from the zone-boundary point k = (0, 0, 0.5), where time reversal makes them meet, and 77 meV lower than the band there. That is more than the splitting, so the edge has been moved by something else, and no linear coefficient describes it."]}, "run_times": {"this_property": ["r²SCAN single point (22 atoms, 18 k-points): 24 s on 4 vCPUs (AMD EPYC).", "r²SCAN single point (22 atoms, 75 k-points): 55 s on 16 vCPUs (Intel Xeon).", "r²SCAN single point with band energies (22 atoms, 18 k-points, bands at 45 k-points): 25 s on 16 vCPUs (Intel Xeon).", "r²SCAN single point with band energies (22 atoms, 18 k-points, bands at 5 k-points): 29 s on 4 vCPUs (AMD EPYC).", "r²SCAN+SOC single point with band energies (22 atoms, 18 k-points, with a search for the band edges over many further k-points): 5.7 min on 16 vCPUs (AMD EPYC).", "Together these used 1.9 vCPU-hours."]}}